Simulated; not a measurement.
{"formula": "BeSe", "space_group": "F-43m", "property": "an insulator's quasiparticle gap, as photoemission measures it", "method": {"name": "G₀W₀, starting from the crystal as relaxed in r²SCAN", "program": "dft", "settings": {"start": "r²SCAN"}, "as_run": ["G₀W₀ from r²SCAN, by the DFT code, on the structure that r²SCAN relaxed in the DFT code, with the screening's full dependence on frequency and without spin–orbit coupling or phonons."], "by_quantity": ["band gap, least direct gap: G₀W₀ from r²SCAN"], "in_general": "One step of many-body perturbation theory corrects a starting functional's band edges for screened exchange and correlation. Excitons, phonons and spin–orbit coupling, which usually lower absorption edges, are left out. Started from r²SCAN it averaged 0.1 eV above 24 simple solids' measured gaps, and started from HSE06 0.3, scattering by 0.2. From r²SCAN, shallow filled d levels left gaps too narrow, by 1.4 eV in CuCl and 0.5 in ZnO, probably partly because our basis is incomplete. The DFT code calculates the quasiparticle levels. Our own scripts extrapolate them in plane waves and k-points, interpolate the corrections onto the crystal's denser bands, and for heavy atoms may estimate spin–orbit coupling from its effect in r²SCAN."}, "notes": ["G₀W₀ from r²SCAN, by the DFT code, on the structure that r²SCAN relaxed in the DFT code, with the screening's full dependence on frequency and without spin–orbit coupling or phonons."], "values": {"band_gap_by_G₀W₀_from_r²SCAN_in_eV": 4.28, "least_direct_gap_by_G₀W₀_from_r²SCAN_in_eV": 6.06, "excess_of_the_least_direct_gap_over_the_band_gap_by_G₀W₀_from_r²SCAN_in_eV": 1.78}, "structure": {"cell": {"a": 5.163}, "sites": [["Be", "4a", 0, 0, 0], ["Se", "4c", 0.25, 0.25, 0.25]], "relaxed_in": "r²SCAN", "starting_structure": "a calculated one from the Materials Project"}, "notes_on_the_results": {"notes": ["Band gap by G₀W₀: 4.28 eV, indirect, from Γ to X. The least direct gap is 6.06 eV, at Γ.", "In r²SCAN, G₀W₀'s two edge states lie 3.13 eV apart. With bare exact exchange in place of r²SCAN's exchange and correlation they would lie 9.1 eV apart, so screening takes back 4.9 eV. The quasiparticles' weights Z are 0.81 at the top and 0.83 at the bottom.", "Convergence: 128 k-points, with the screening and the empty bands cut off at 100 eV, give an unconverged 3.89 eV. Extrapolating the mesh, from 64 and 128 points, changes that by +0.07 eV. Extrapolating the basis, by runs with harder PAW files and cutoffs of up to 600 eV on a coarser mesh, changes it by +0.32 eV. The numerical error is about ±0.08 eV, mostly from the k-mesh.", "Spin–orbit coupling narrows r²SCAN's gap by 0.14 eV, and with its effect on each edge G₀W₀ would give about 4.14 eV."], "on_the_method": {"caveats": ["The numerical error is about ±0.08 eV, mostly from the k-mesh."], "uncertainty_of_the_calculation": {"band gap": "0.08 eV"}}}, "run_times": {"this_calculation": ["G₀W₀@r²SCAN quasiparticle energies with their ground state, 6 runs (2 atoms): from 2 s (16 k-points, 87 bands, 100 eV screening cutoff) to 84 s (16 k-points, 1,158 bands, 600 eV screening cutoff) on 4 vCPUs, summing to 3.2 min.", "r²SCAN single point with band energies (2 atoms, 7×7×7 k-mesh, bands at 9 k-points): 1 s on 4 vCPUs (AMD EPYC).", "r²SCAN+SOC single point with band energies (2 atoms, 7×7×7 k-mesh, with a search for the band edges over many further k-points): 14 s on 4 vCPUs (Intel Xeon).", "Together these used 14 vCPU-minutes."]}}